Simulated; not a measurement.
{"formula": "CeHf7O16", "space_group": "P1", "property": "spontaneous polarisation and its reversal", "method": {"name": "r²SCAN, by the Berry phase along a path from a relaxed non-polar structure, at 0 K", "program": "The DFT code, with our own scripts for that structure, the path, the branch and the barrier", "known_error": "In our tests on 22 ferroelectric phases, the polarisation at 0 K was typically 28% from the one measured at finite temperature and usually too high, by half or more in all five with barriers under 5 meV per atom. At worst it was 6.6 times the measured one in SrBi₂Ta₂O₉ and 3.5 times in Sn₂P₂S₆, or 1.9 and 2.3 times other published values, which we took up only after seeing those misses. No measurement tests the barrier or the field."}, "notes": ["The polarisation is the change from the reference, a non-polar structure halfway to the reversed crystal, on the one branch that the Berry phase follows over 7 points of a path from there to the crystal, which are interpolated and not relaxed. It is the charge that this route carries, and one that moves other atoms, or turns whole molecules, can give another size or the opposite sign.", "A reference has to be non-polar with this model's order of the atoms, which can rule out the usual route, so the disordered alloy's barrier may be far lower. Two orders of one nitride alloy gave us 169 and 404 meV per atom.", "The components add as vectors along the cell's oblique axes, and so aren't projections.", "The reference was relaxed with its symmetry held, and is given with its own axes, origin and order of sites.", "The ideal field comes from the path's steepest slope of the energy against the polarisation, with the whole crystal turning over at once. Real crystals switch at far lower fields, by moving the walls between domains, if they don't break down first.", "Of five far references that were found, DFT was given only the two that a learned potential, PET-OMat, chose after relaxing each itself. No value here is the potential's.", "The values leave out spin–orbit coupling.", "The remaining notes are on the crystal's structure and ground state.", "The gap in r²SCAN is typically 20 to 30% too narrow, by our tests.", "With spin–orbit coupling a gap in r²SCAN is usually too narrow, so it needn't be nearer the real one than the gap without."], "caution": "Some of these results are doubtful; see the notes after them.", "structure": {"cell": {"a": 7.175, "b": 7.263, "c": 7.323, "alpha": 60.39, "beta": 60.82, "gamma": 89.68}, "sites": [["Ce", "1a", 0.0023, 0.0022, -0.0019], ["Hf", "1a", 0.0262, 0.5426, 0.9484], ["Hf", "1a", 0.0468, 0.026, 0.4463], ["Hf", "1a", 0.4942, 0.0048, 0.5104], ["Hf", "1a", 0.5095, 0.4938, 0.0093], ["Hf", "1a", 0.522, 0.0413, 0.9453], ["Hf", "1a", 0.5367, 0.5188, 0.4494], ["Hf", "1a", 0.9918, 0.5157, 0.5098], ["O", "1a", 0.0025, 0.3403, 0.8346], ["O", "1a", 0.1247, 0.8931, 0.7357], ["O", "1a", 0.1734, 0.8742, 0.2228], ["O", "1a", 0.1776, 0.3576, 0.1166], ["O", "1a", 0.3072, 0.4824, 0.3537], ["O", "1a", 0.3712, 0.6757, 0.6178], ["O", "1a", 0.4018, 0.1703, 0.697], ["O", "1a", 0.4065, 0.116, 0.2439], ["O", "1a", 0.4896, 0.8112, 0.8515], ["O", "1a", 0.6162, 0.3974, 0.7494], ["O", "1a", 0.6561, 0.8439, 0.1289], ["O", "1a", 0.6726, 0.3887, 0.2016], ["O", "1a", 0.8153, 0.0088, 0.3499], ["O", "1a", 0.8731, 0.1701, 0.6353], ["O", "1a", 0.8761, 0.6771, 0.7083], ["O", "1a", 0.8963, 0.6036, 0.2544]], "relaxed_in": "r²SCAN", "starting_structure": "an ordered model of a disordered alloy, made by putting other elements into a structure from the Materials Project or the Crystallography Open Database and relaxing it with the learned potential PET-OMat"}, "values": {"spontaneous_polarisation_μC_per_cm2": 46.8, "switching_barrier_upper_bound_meV_per_atom": 53.9, "polar_well_depth_upper_bound_meV_per_atom": 49.4, "ideal_switching_field_upper_bound_MV_per_cm": 67.5, "its_components_along_the_axes_μC_per_cm2": {"a": 31.8, "b": 38.6, "c": -5.0}, "quanta_between_branches_μC_per_cm2": {"a": 41.7, "b": 42.3, "c": 42.6}, "shifts_along_the_polarisation_Å": {"Ce": 0.21, "Hf1": 0.31, "Hf2": 0.3, "Hf3": 0.24, "Hf4": 0.24, "Hf5": 0.27, "Hf6": 0.23, "Hf7": 0.29, "O1": -0.22, "O2": 0.28, "O3": 0.24, "O4": -0.29, "O5": -0.43, "O6": -0.16, "O7": 0.28, "O8": 0.24, "O9": -0.3, "O10": 0.27, "O11": -0.36, "O12": 0.27, "O13": -0.32, "O14": -0.06, "O15": 0.31, "O16": 0.24}, "reference_band_gap_eV": 2.15, "reference_energy_above_the_crystal_meV_per_atom": 49.4, "reference_structure": {"space_group": "Fm-3m", "cell": {"a": 10.212}, "sites": [["Ce", "4a", 0, 0, 0], ["Hf", "4b", 0.5, 0.5, 0.5], ["Hf", "24d", 0, 0.25, 0.25], ["O", "32f", 0.1296, 0.1296, 0.1296], ["O", "32f", 0.3759, 0.3759, 0.3759]]}}, "ground_state": {"method": "r²SCAN", "program": "dft", "energy_above_hull_meV_per_atom": 44, "magnetic_order": "none"}, "notes_on_the_results": {"notes": ["The shifts of the crystal's sites run from the reference to the crystal, and are measured from the mean of the O atoms. The largest shift in any direction is 0.82 Å, of O.", "The path has a hump, 63% of the way from the crystal to the reference. It may be far smaller or absent on a better path, and another route could be easier. Without the hump, the barrier would be the reference's own height.", "The path has a gap at every point that was calculated.", "The search went on to far references, which take a large shear, or a shift of over 1.2 Å for some atom or 0.56 Å as a root mean square. Their paths' values are printed only for comparison, since a real crystal may well not switch by so long a route.", "A far one, in space group P-1, lies 209 meV per atom above the crystal. Its unrelaxed path's barrier is 286 meV per atom, and it carries 56.5 μC/cm².", "A far one, in space group C2/m, lies 192 meV per atom above the crystal. Its unrelaxed path's barrier is 467 meV per atom, and it carries 144 μC/cm².", "The remaining notes are on the crystal's structure and ground state.", "The ground state's band edges weren't searched for again with spin–orbit coupling, so its gap with that may be too wide."]}, "run_times": {"this_property": ["r²SCAN relaxation, 6 runs (24 atoms): from 19 s (36 k-points, 2 steps) to 3.2 min (36 k-points, 20 steps) on 16 vCPUs (AMD EPYC), summing to 9.0 min.", "r²SCAN single point (24 atoms, 5×5×5 k-mesh): 21 s on 4 vCPUs (AMD EPYC).", "r²SCAN single point, 2 runs (24 atoms): 23 s (144 k-points) and 31 s (150 k-points) on 16 vCPUs (AMD EPYC).", "r²SCAN single point with band energies, 3 runs (24 atoms, 4×4×4 k-mesh): from 11 s (bands at 5 k-points) to 16 s (bands at 21 k-points) on 4 vCPUs (AMD EPYC), summing to 42 s.", "r²SCAN single point with band energies, 5 runs (24 atoms, 36 k-points): from 11 s (bands at 15 k-points) to 24 s (bands at 84 k-points) on 16 vCPUs (AMD EPYC), summing to 89 s.", "r²SCAN single point with Berry-phase polarisation (24 atoms, 4×4×4 k-mesh): 51 s on 4 vCPUs (AMD EPYC).", "r²SCAN single point with Berry-phase polarisation, 27 runs (24 atoms): from 54 s (4×4×4 k-mesh) to 2.6 min (100 k-points) on 16 vCPUs (AMD EPYC), summing to 40 min.", "The learned potential PET-OMat, screening of polarisation-switching paths (24 atoms, 5 paths): 44 s on 4 vCPUs (Intel Xeon).", "Together these used 14 vCPU-hours."]}}